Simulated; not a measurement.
{"formula": "Ti3IrN", "space_group": "Imma", "property": "Mössbauer parameters", "of": {"nucleus": "193Ir"}, "method": {"name": "r²SCAN", "program": "dft", "known_error": "These runs use's own PAW data, which differ from the ground state's."}, "notes": ["Spin–orbit coupling is left out, which can move the gradients at and beside Ir. In our tests it moved some heavy elements' by next to nothing, and Bi's in Bi₂Se₃ by over half."], "structure": {"cell": {"a": 5.773, "b": 8.095, "c": 5.809}, "sites": [["Ti", "4e", 0, 0.25, 0.0791], ["Ti", "8g", 0.25, 0.5452, 0.25], ["Ir", "4e", 0, 0.25, 0.5066], ["N", "4a", 0, 0, 0]], "relaxed_in": "r²SCAN", "starting_structure": "a calculated one from the Alexandria database"}, "values": {"sites": {"Ir": {"isomer_shift_mm_per_s": 2.0, "quadrupole_splitting_mm_per_s": -1.28, "Vzz_1e21_V_per_m2": -8.3, "asymmetry": 0.01, "Vzz_axis": "along a"}}}, "ground_state": {"method": "r²SCAN", "program": "dft", "energy_above_hull_meV_per_atom": 0, "magnetic_order": "none"}, "notes_on_the_results": {"notes": ["The parameters are for atoms at rest. Velocities are for the γ ray of 73 keV. The splitting has the sign of eQVzz, for the ground level's tabulated quadrupole moment Q of +751 mb (Stone, IAEA, INDC(NDS)-0833, 2021).", "By Löwdin's projections in the DFT code, Ir's d orbitals hold 7.95 electrons, and dxy + dx²−y² − (dxz + dyz)/2 − dz² is +0.04, with z along the axis of Vzz. These counts move charge from anions to cations, so they compare only between sites with like neighbours, and to about 0.03 electron. A positive imbalance makes Vzz more positive, but uneven p orbitals, which aren't counted, often outweigh it.", "The isomer shift is against Ir metal, from the density at the nucleus by a straight line that is fitted to the measured shifts of 7 sites. So few sites make the known error itself unsure, and five of them are complex ions, which we calculated in salts of our own choice."]}, "run_times": {"this_property": ["r²SCAN single point with electric field gradients (10 atoms, 14×14×14 k-mesh): 71 s on 4 vCPUs (Intel Xeon).", "r²SCAN single point with electric field gradients on a coarser k-mesh as a check (10 atoms, 11×11×11 k-mesh): 79 s on 4 vCPUs (Intel Xeon).", "r²SCAN single point (10 atoms, 9×9×9 k-mesh): 32 s on 4 vCPUs (AMD EPYC).", "Together these used 12 vCPU-minutes."]}}